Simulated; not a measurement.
{"material": "amorphous La₂Hf₂O₇", "defect": "W in place of Hf", "method": "These results are calculated by density functional theory, in the hybrid HSE06 unless a key names another functional. The film is modelled by 6 periodic cells, with no surface, which were chosen from 8 for a low energy and a wide gap. First the learned potential PET-MAD-S 1.6 quenched them from the melt at about 80 K/ps, with springs to keep hot anions from pairing. r²SCAN then aged each by keeping whichever of over 100 local disturbances lowered it, and r²SCAN+rVV10 relaxed it to zero stress. Plain r²SCAN then relaxed its atoms once more. Each site is a random Hf atom of a cell. The film only relaxes about the defect, and isn't melted or annealed with it, so an impurity that was there during growth may be bonded otherwise. Our plane-wave PAW DFT code relaxed each charge at fixed volume and spin, first in r²SCAN (500 eV) from distorted starts and from the neighbouring charges' structures, and then in HSE06 (450 eV) from the best of those, at Γ. Spin–orbit coupling and zero-point motion are left out. Charged cells have Kumagai and Oba's correction, and vertical levels that of Gake et al., both in our own code, with the film's dielectric constants from perturbation theory in r²SCAN, at Γ in one to three of its cells.", "known_error": "In our tests, mostly on vacancies, H and main-group guests in oxides and nitrides, a site's thermodynamic level in HSE06 moved by 0.05 eV in VASP at the same structures (root mean square), by 0.2 in a cell four times as large, and by 0.2 with 60% more starts, which moved a mean of six sites by 0.1. Most hardly moved, and a few by 1 eV or more. Those starts moved HSE06's vertical levels by 0.4 eV, and formation energies in both HSE06 and r²SCAN by 0.2, apart from two sites in Si₃N₄. Where we compared them, HSE06's gaps of such cells lay from about 1.5 eV under measured ones (SiO₂ and AlN) to about 1 over (Nb₂O₅), so whether a level near an edge is in a real film's gap isn't settled.", "check_against_measurements": "In HSE06, eleven vertical levels in amorphous oxides were 0.9 eV from measured absorption, photoemission and detrapping energies (root mean square), which misses our bar of 0.6, though an absorption also has the attraction that these leave out. The error in a change was 1.2 eV, against 2.1 for predicting none. HSE06's thermodynamic levels in two silicate glasses failed against redox potentials in melts: under 80% of pairs were in order, and changes were worse than predicting none. A melt compensates each charge and these cells don't, and the errors follow the defect's charge, by about 1 eV for each unit.", "definitions": "A level is the Fermi level at which two relaxed charges are equal in energy, whatever barrier lies between them. A vertical level keeps the atoms of its first charge, and has no attraction between electron and hole. Each method's edges are its own highest filled and lowest empty levels of the same cell with nothing added. They can be tail states, and they and the film's own traps can lie on the miscoordinated atoms that a fast quench leaves. U is the level at which a charge gains an electron less that at which it loses one. It is given only at sites where every carrier is on or beside the defect, and the spin on the W changes in both steps with no bond between anions made or broken, so its mean needn't be the difference of the mean levels. A carrier counts as spread if under about half of it lies in a sphere of 15 atoms' volume. So small a cell can't hold a shallow, hydrogen-like state. A state with no unpaired electron is spin-restricted. Each method has its own state of each charge, which is the lowest that it found, except that one with a spread carrier has to be 0.7 eV lower to count, and one with a carrier trapped elsewhere 0.5 eV. Charges that weren't tried can be lower, as the film itself can trap further carriers. A bond is any contact within 0.45 Å of the covalent radii's sum that no third atom bridges at over 80°. Formation energies have the Fermi level at the method's own valence edge, and exchange atoms with bcc W and hcp Hf. They leave out what the glass itself gained, where undoing the defect shows a gain. If the W held all the change, its formal valence would be the charge plus 4. An atom's spin or share is that in its Voronoi cell.", "charges_tried": ["+2", "+1", "0", "−1"], "site": "4 of 6", "place_angstrom": [2.85, 4.09, 6.02], "bonds_of_the_Hf_that_was_there_in_r2scan": "O at 2.04, O at 2.06, O at 2.06, O at 2.06, O at 2.12, O at 2.25 Å", "the_host_cells_atoms_by_number_of_bonds_in_r2scan": {"Hf": {"5": 1, "6": 17, "7": 2}, "La": {"6": 4, "7": 8, "8": 8}, "O": {"3": 20, "4": 45, "5": 5}}, "structure_before_relaxing_made_from_the_r2scan_host": {"lattice_angstrom": [[12.115, -0.033, -0.214], [-0.045, 11.335, 0.431], [-0.214, 0.438, 11.78]], "positions_angstrom": {"Hf1": [11.78, 10.47, 8.44], "Hf2": [11.48, 3.93, 7.73], "Hf3": [9.58, 3.86, 5.01], "Hf4": [0.79, 9.04, 11.22], "Hf5": [7.45, 6.61, 6.14], "Hf6": [3.9, 0.92, 6.34], "Hf7": [0.33, 4.53, 2.94], "Hf8": [9.49, 1.21, 7.01], "Hf9": [3.72, 2.42, 3.08], "Hf10": [0.78, 6.91, 5.06], "Hf11": [2.95, 10.09, 8.84], "Hf12": [5.0, 4.72, 8.55], "Hf13": [10.8, 7.06, 7.2], "Hf14": [3.25, 10.85, 0.73], "Hf15": [1.59, 2.28, 0.96], "Hf16": [5.7, 8.06, 9.37], "Hf17": [6.61, 2.56, 7.28], "Hf18": [8.45, 10.87, 1.61], "Hf19": [7.06, 6.31, 0.39], "La20": [6.86, 10.0, 6.96], "La21": [9.32, 9.34, 10.6], "La22": [10.02, 10.01, 4.84], "La23": [6.19, 8.54, 3.3], "La24": [4.07, 7.78, 6.28], "La25": [6.25, 0.02, 9.93], "La26": [6.33, 4.81, 3.33], "La27": [10.46, 1.84, 10.33], "La28": [0.29, 1.5, 4.88], "La29": [9.88, 6.97, 2.95], "La30": [3.67, 7.39, 0.85], "La31": [7.24, 1.2, 3.9], "La32": [8.31, 4.99, 9.38], "La33": [9.49, 2.85, 1.51], "La34": [5.47, 3.1, 11.91], "La35": [1.91, 6.31, 9.0], "La36": [11.8, 10.57, 1.74], "La37": [2.81, 10.19, 4.06], "La38": [11.21, 5.88, 11.34], "La39": [2.29, 2.3, 9.07], "O40": [7.58, 1.0, 8.11], "O41": [5.24, 6.16, 1.79], "O42": [2.29, 2.12, 6.02], "O43": [8.21, 2.67, 5.99], "O44": [6.75, 4.71, 7.19], "O45": [4.05, 3.92, 4.35], "O46": [6.97, 4.8, 12.55], "O47": [9.63, 3.07, 8.34], "O48": [9.87, 9.27, 2.55], "O49": [8.52, 11.35, 6.06], "O50": [7.59, 1.73, 12.24], "O51": [6.16, 7.61, 7.41], "O52": [1.59, 9.38, 1.24], "O53": [10.88, 2.55, 6.19], "O54": [3.54, 2.99, 1.12], "O55": [4.48, 3.05, 7.15], "O56": [9.78, 11.3, 12.07], "O57": [3.11, 10.34, 6.75], "O58": [7.2, 10.55, 3.19], "O59": [10.81, 5.15, 6.13], "O60": [11.02, 7.76, 5.17], "O61": [11.36, 5.74, 8.77], "O62": [7.73, 6.93, 2.14], "O63": [3.67, 7.91, 8.76], "O64": [8.89, 6.51, 7.61], "O65": [11.16, 8.19, 11.64], "O66": [5.08, 9.94, 8.79], "O67": [8.05, 8.41, 5.41], "O68": [10.08, 0.16, 8.59], "O69": [0.92, 4.24, 1.02], "O70": [11.79, 10.57, 10.49], "O71": [5.17, 9.45, 5.15], "O72": [1.14, 8.99, 9.14], "O73": [6.03, 5.98, 9.76], "O74": [3.68, 5.57, 7.15], "O75": [4.15, 9.44, 2.09], "O76": [1.37, 4.11, 7.54], "O77": [9.55, 0.65, 2.72], "O78": [3.93, 0.82, 4.26], "O79": [6.22, 3.16, 9.29], "O80": [11.11, 11.31, 6.64], "O81": [1.38, 11.53, 8.6], "O82": [5.44, 8.06, 11.37], "O83": [8.5, 6.93, 11.04], "O84": [0.31, 10.76, 4.24], "O85": [9.7, 4.05, 11.02], "O86": [10.61, 5.0, 1.75], "O87": [2.54, 0.59, 1.94], "O88": [2.93, 9.93, 10.95], "O89": [0.16, 6.55, 3.17], "O90": [1.44, 4.99, 4.81], "O91": [0.82, 7.02, 7.06], "O92": [1.57, 7.12, 11.24], "O93": [8.52, 5.58, 4.7], "O94": [7.6, 9.7, 0.21], "O95": [7.38, 9.25, 9.27], "O96": [3.92, 0.7, 8.39], "O97": [11.09, 3.34, 3.69], "O98": [11.78, 1.6, 0.8], "O99": [5.69, 2.5, 2.6], "O100": [1.88, 1.43, 11.23], "O101": [4.89, 11.77, 0.14], "O102": [10.6, 8.78, 8.16], "O103": [5.83, 6.6, 4.84], "O104": [2.37, 7.94, 4.63], "O105": [1.59, 2.78, 3.08], "O106": [3.48, 4.38, 9.75], "O107": [12.21, 2.99, 9.39], "O108": [5.9, 1.05, 6.05], "O109": [8.31, 3.3, 3.45], "W110": [2.85, 4.09, 6.02]}}, "gap_in_hse06_ev": 5.4, "gap_in_r2scan_ev": 4.3, "levels": [{"charges": "+2/+1", "above_valence_edge_in_hse06_ev": 3.01, "below_conduction_edge_in_hse06_ev": 2.39, "above_valence_edge_in_r2scan_ev": 2.43}, {"charges": "+1/0", "above_valence_edge_in_hse06_ev": 3.61, "below_conduction_edge_in_hse06_ev": 1.8, "above_valence_edge_in_r2scan_ev": 2.92}, {"charges": "0/−1", "above_valence_edge_in_hse06_ev": 4.04, "below_conduction_edge_in_hse06_ev": 1.36, "above_valence_edge_in_r2scan_ev": 3.31}], "vertical_levels": [{"from_charge": "+2", "to_charge": "+1", "above_valence_edge_in_hse06_ev": 4.07, "below_conduction_edge_in_hse06_ev": 1.33}, {"from_charge": "+1", "to_charge": "+2", "above_valence_edge_in_hse06_ev": 1.93, "below_conduction_edge_in_hse06_ev": 3.47}, {"from_charge": "+1", "to_charge": "0", "above_valence_edge_in_hse06_ev": 4.78, "below_conduction_edge_in_hse06_ev": 0.63}, {"from_charge": "0", "to_charge": "+1", "above_valence_edge_in_hse06_ev": 2.28, "below_conduction_edge_in_hse06_ev": 3.12}, {"from_charge": "0", "to_charge": "−1", "above_valence_edge_in_hse06_ev": 5.3, "below_conduction_edge_in_hse06_ev": 0.1}, {"from_charge": "−1", "to_charge": "0", "above_valence_edge_in_hse06_ev": 2.7, "below_conduction_edge_in_hse06_ev": 2.71}], "u_by_charge_in_hse06_ev": {"+1": 0.59, "0": 0.43}, "gained_by_the_glass_itself_in_hse06_ev": 0.05, "gained_by_the_glass_itself_in_r2scan_ev": 0.13, "states_in_hse06": [{"charge": "+2", "unpaired_electrons": 0, "lowest_of_the_charges_tried_at_fermi_levels": "below 3.01 eV", "formation_energy_in_r2scan_ev": 0.78, "correction_included_in_hse06_ev": 0.09, "bonds_of_the_added_W": "O at 1.81, O at 1.86, O at 1.87, O at 1.93, O at 1.94, O at 2.14 Å", "unpaired_electrons_tried_in_either_method": [0], "starts": {"HSE06": 1, "r²SCAN": 10}, "largest_force_ev_per_angstrom": 0.015, "relaxed_positions_of_atoms_that_moved_over_0.15_angstrom": {"Hf11": [2.83, 10.27, 8.77], "Hf12": [5.01, 4.95, 8.61], "La25": [6.42, 0.21, 10.11], "La27": [10.7, 1.8, 10.31], "La35": [1.88, 6.11, 9.16], "La39": [2.44, 2.26, 9.16], "O41": [5.25, 6.02, 1.65], "O42": [2.31, 2.18, 5.81], "O45": [3.9, 3.83, 4.46], "O47": [9.79, 3.03, 8.38], "O50": [7.47, 1.65, 12.17], "O51": [6.32, 7.6, 7.44], "O55": [4.32, 3.01, 7.11], "O57": [2.9, 10.54, 6.64], "O63": [4.06, 6.83, 8.84], "O66": [4.55, 9.28, 8.36], "O73": [6.25, 5.96, 9.92], "O74": [3.68, 5.37, 6.82], "O76": [1.49, 3.97, 7.38], "O81": [1.3, 11.69, 8.59], "O89": [0.16, 6.46, 3.32], "O90": [1.56, 4.93, 4.92], "O91": [0.85, 6.89, 7.2], "O95": [7.12, 9.51, 9.28], "O96": [4.08, 0.61, 8.32], "O101": [4.81, 11.86, 0.04], "O104": [2.34, 7.97, 4.82], "O107": [12.41, 3.13, 9.37]}}, {"charge": "+1", "unpaired_electrons": 1, "carriers": "on or beside the defect", "lowest_of_the_charges_tried_at_fermi_levels": "above 3.01 eV and below 3.61 eV", "formation_energy_in_r2scan_ev": 3.22, "correction_included_in_hse06_ev": -0.03, "bonds_of_the_added_W": "O at 1.81, O at 1.93, O at 1.95, O at 1.96, O at 2.05, O at 2.22 Å", "atoms_with_most_spin": [{"atom": "W110", "spin": 0.71}], "unpaired_electrons_tried_in_either_method": [1], "starts": {"HSE06": 1, "r²SCAN": 12}, "largest_force_ev_per_angstrom": 0.025, "relaxed_positions_of_atoms_that_moved_over_0.15_angstrom": {"Hf11": [2.83, 10.3, 8.76], "Hf12": [5.0, 4.94, 8.59], "La25": [6.44, 0.2, 10.11], "La35": [1.87, 6.12, 9.11], "O42": [2.31, 2.21, 5.84], "O50": [7.53, 1.64, 12.1], "O51": [6.31, 7.61, 7.44], "O57": [2.91, 10.56, 6.64], "O63": [4.05, 6.83, 8.83], "O66": [4.55, 9.3, 8.37], "O73": [6.24, 5.96, 9.91], "O74": [3.7, 5.4, 6.81], "O81": [1.28, 11.69, 8.56], "O95": [7.12, 9.5, 9.29], "O96": [4.05, 0.64, 8.33], "O104": [2.35, 7.97, 4.8], "O107": [12.32, 3.09, 9.41]}}, {"charge": "0", "unpaired_electrons": 2, "carriers": "on or beside the defect", "lowest_of_the_charges_tried_at_fermi_levels": "above 3.61 eV and below 4.04 eV", "formation_energy_in_r2scan_ev": 6.13, "bonds_of_the_added_W": "O at 1.94, O at 1.98, O at 1.99, O at 2.09, O at 2.19, O at 2.25 Å", "atoms_with_most_spin": [{"atom": "W110", "spin": 1.46}], "unpaired_electrons_tried_in_either_method": [0, 2], "starts": {"HSE06": 3, "r²SCAN": 15}, "largest_force_ev_per_angstrom": 0.01, "relaxed_positions_of_atoms_that_moved_over_0.15_angstrom": {"Hf2": [11.48, 4.07, 7.41], "Hf3": [9.53, 3.9, 4.84], "Hf10": [0.62, 6.9, 5.18], "Hf13": [10.73, 7.13, 7.32], "Hf15": [1.69, 2.52, 0.73], "Hf19": [6.99, 6.14, 0.31], "La21": [9.33, 9.22, 10.45], "La27": [11.03, 1.85, 10.24], "La28": [0.25, 1.5, 4.73], "La29": [10.05, 7.03, 1.86], "La31": [7.37, 1.21, 3.75], "La32": [8.41, 4.84, 9.57], "La33": [9.7, 2.7, 1.42], "La34": [5.58, 3.01, 12.12], "La36": [11.93, 10.81, 1.73], "La38": [11.65, 5.57, 11.2], "La39": [2.46, 2.35, 9.2], "O41": [5.28, 5.74, 1.52], "O44": [6.66, 4.69, 7.06], "O45": [3.95, 3.87, 4.48], "O46": [7.23, 4.64, 11.92], "O47": [10.03, 3.0, 8.34], "O48": [10.02, 9.38, 2.21], "O50": [7.39, 1.72, 12.96], "O53": [10.85, 2.59, 6.01], "O56": [9.78, 12.16, 12.26], "O58": [7.53, 10.35, 3.33], "O59": [10.8, 5.24, 5.99], "O60": [11.04, 7.96, 5.47], "O62": [7.69, 6.74, 2.1], "O65": [11.22, 7.97, 11.66], "O69": [1.33, 4.54, 1.23], "O70": [11.61, 10.45, 10.6], "O75": [4.21, 9.31, 2.06], "O76": [1.35, 3.99, 7.74], "O77": [9.79, 0.62, 2.88], "O78": [3.73, 0.8, 4.33], "O81": [1.29, 11.65, 8.84], "O83": [8.56, 7.06, 11.22], "O85": [9.92, 3.84, 10.94], "O86": [10.84, 4.87, 1.48], "O87": [2.72, 0.56, 1.94], "O89": [-0.12, 6.52, 3.36], "O91": [0.73, 6.87, 7.2], "O93": [8.35, 5.5, 4.76], "O94": [7.84, 9.93, 0.03], "O98": [12.01, 1.81, 0.99], "O99": [5.65, 2.56, 2.79], "O100": [1.81, 1.27, 11.23], "O102": [10.55, 8.78, 8.38], "O104": [2.21, 7.94, 4.76], "O107": [12.88, 3.57, 10.44], "O109": [8.33, 3.33, 3.3]}}, {"charge": "−1", "unpaired_electrons": 3, "carriers": "on or beside the defect", "lowest_of_the_charges_tried_at_fermi_levels": "above 4.04 eV", "formation_energy_in_r2scan_ev": 9.44, "correction_included_in_hse06_ev": 0.12, "bonds_of_the_added_W": "O at 2.06, O at 2.06, O at 2.10, O at 2.12, O at 2.12, O at 2.23 Å", "atoms_with_most_spin": [{"atom": "W110", "spin": 2.05}, {"atom": "O74", "spin": 0.14, "from_the_added_atom_angstrom": 2.1, "bonds": "W at 2.06, Hf at 2.06, La at 2.37, La at 2.49 Å"}, {"atom": "O90", "spin": 0.13, "from_the_added_atom_angstrom": 2.1, "bonds": "Hf at 2.04, W at 2.12, Hf at 2.17 Å"}, {"atom": "O45", "spin": 0.12, "from_the_added_atom_angstrom": 2.1, "bonds": "Hf at 1.96, W at 2.12, La at 2.68 Å"}], "other_minima": [{"uncorrected_energy_over_this_in_hse06_ev": 0.29, "unpaired_electrons": 1}], "unpaired_electrons_tried_in_either_method": [1, 3], "starts": {"HSE06": 2, "r²SCAN": 16}, "largest_force_ev_per_angstrom": 0.045, "relaxed_positions_of_atoms_that_moved_over_0.15_angstrom": {"Hf6": [3.89, 1.1, 6.25], "Hf9": [3.72, 2.62, 3.24], "Hf11": [2.76, 10.22, 8.65], "Hf12": [4.99, 4.82, 8.9], "Hf16": [5.5, 7.91, 9.35], "Hf17": [6.53, 2.72, 7.28], "Hf19": [7.18, 6.2, 0.25], "La20": [6.66, 10.0, 6.82], "La23": [6.13, 8.6, 3.11], "La24": [4.15, 7.43, 6.04], "La25": [6.41, 0.25, 10.04], "La30": [3.79, 7.05, 0.44], "La32": [8.43, 4.86, 9.38], "La35": [1.88, 6.46, 8.92], "O41": [5.28, 5.76, 1.42], "O42": [2.31, 2.29, 5.87], "O45": [4.17, 4.08, 4.47], "O46": [7.2, 4.68, 12.41], "O50": [7.63, 1.64, 12.08], "O55": [4.4, 3.07, 7.3], "O57": [2.92, 10.65, 6.59], "O63": [3.97, 6.56, 9.96], "O66": [3.88, 8.57, 8.26], "O67": [8.05, 8.48, 5.55], "O71": [5.05, 9.37, 5.05], "O73": [6.41, 6.05, 9.83], "O74": [3.72, 5.6, 7.47], "O75": [4.16, 9.32, 2.0], "O76": [1.46, 4.19, 7.69], "O79": [6.4, 3.27, 9.31], "O81": [1.26, 11.63, 8.51], "O82": [5.65, 8.12, 11.38], "O83": [8.71, 6.97, 11.06], "O85": [9.86, 3.99, 11.02], "O87": [2.39, 0.37, 1.88], "O88": [2.89, 9.91, 10.8], "O92": [1.4, 7.1, 11.15], "O95": [6.57, 9.64, 9.15], "O96": [4.12, 0.46, 8.29], "O103": [5.94, 6.64, 4.73], "O106": [3.85, 3.81, 10.12], "O107": [12.29, 2.87, 9.33], "O108": [5.88, 1.19, 5.98], "W110": [2.89, 4.26, 6.15]}}]}